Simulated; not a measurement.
{"formula": "La2Rh2O7", "space_group": "Fd-3m", "property": "magnetocrystalline anisotropy and orbital moments", "method": {"name": "r²SCAN with spin–orbit coupling, by second variation with a local stand-in for r²SCAN's exchange–correlation kernel in the spins' response", "program": "dft", "known_error": "On 20 ferromagnetic metals in our tests, given their measured structures and orders, it had the measured easy direction for 15 and the anisotropy constant within a factor of two for 10, but another order can reverse its sign."}, "notes": ["These values belong to the calculated collinear order, which may well not be the real one, and another order would have others.", "The finest k-mesh has 125 points, with 159 empty bands and a smearing of 0.1 eV.", "By its cubic symmetry the crystal has no anisotropy of second order.", "An element's sites are numbered as they come in the structure.", "The remaining notes are on the crystal's structure and ground state.", "Without a U, r²SCAN can turn an insulating oxide or halide with moments into a metal.", "r²SCAN can give a metal moments that are too large, or that the real one lacks, and can choose the wrong order."], "caution": "The crystal's structure or ground state is in some doubt; see the notes after the results.", "values": {"anisotropy_constant_MJ_per_m3": null}, "structure": {"origin_choice": 2, "cell": {"a": 10.461}, "sites": [["La", "16c", 0, 0, 0], ["Rh", "16d", 0.5, 0.5, 0.5], ["O", "8a", 0.125, 0.125, 0.125], ["O", "48f", 0.4222, 0.125, 0.125]], "relaxed_in": "r²SCAN", "starting_structure": "a calculated one from the Alexandria database"}, "ground_state": {"method": "r²SCAN", "program": "dft", "energy_above_hull_meV_per_atom": 25, "magnetic_order": "ferromagnetic"}, "notes_on_the_results": {"notes": ["None of the figures below is given as a value, since it is an oxide or a halide that comes out as a metal, which is often false and then spoils the anisotropy.", "Spin–orbit coupling is added to the collinear state by second variation. In r²SCAN the spin moments within atomic spheres are Rh 0.54, O2 0.11 μB. The net spin moment gives μ₀M = 0.16 T.", "Orbital moments within atomic spheres, in second variation, with the spins along a, and positive where parallel to the atom's spin: Rh 0.053; O2 0.006 μB.", "The remaining notes are on the crystal's structure and ground state.", "The Rh ions lie on a symmetry axis and, by a rough count from the net moment, may have their d level partly filled, and no run started from a Jahn–Teller distortion that alternates from ion to ion. So r²SCAN could have missed a gap that needs such a distortion, or an order of the orbitals or charges.", "The ground state leaves out spin–orbit coupling, which is strong on Rh, and can change or remove the moments, and with them the order and any gap."]}, "run_times": {"this_property": ["r²SCAN single point with force-theorem magnetic anisotropy (22 atoms, 5×5×5 k-mesh, spin-polarised): 29 s on 16 vCPUs (AMD EPYC)."]}}